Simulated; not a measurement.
{"film": "amorphous In–Ga–Zn oxide (In:Ga:Zn = 3:2:1)", "defect": "one H in an oxygen vacancy", "series": "Single H atoms in oxygen vacancies in amorphous In–Ga–Zn oxide (In:Ga:Zn = 3:2:1), from site to site", "method": "Plane-wave PAW DFT in our DFT code, at the one k-point (¼, ¼, ¼) and at the film's own fixed lattice. r²SCAN found the structures, with the middle of a smooth cutoff at 330 eV in the searches and then at 540 eV. HSE06, DD-PBE0 and HISS are single points at those structures, at 510 eV. DD-PBE0 has 1/ε∞ = 0.267 of exact exchange, by the film's calculated ε∞, and HISS is a double range-separated hybrid. An even number of electrons was relaxed without spin, and then tested for a lower magnetic state in r²SCAN, but in the hybrids only at saddles with a narrow gap. \"HSE06, relaxed\" is no single point, but has each structure converged again in HSE06. At each charge DFT relaxed starting structures about the site, and for a full shell that stayed there a learned potential proposed more. The lowest form at the site was taken, which needn't be the lowest in the cell. Where hops were searched, it then settled, step by step, into any lower minimum that it reaches with its electrons kept, either over less than 0.2 eV or, if that minimum is no hop away, by a way no higher than its lowest hop. Values are for the settled form unless they say otherwise. Only forms with the H on metal were searched, and a hydroxyl beside trapped electrons may lie lower. Further electrons count as the defect's if a metal within 4.2 Å of the H has a good share of them, so their trap may be a new bond beside it. Some starts at −1 moved metals or an O by 1 to 3 Å to make room for one, and how fast such a form arises is unknown. The learned potential followed up only the first round of those starts, and only where that gave a new or lower form. A formation energy has the Fermi level at the conduction edge, counts O from ½O₂ and H from ½H₂ at rest, and has Kumagai and Oba's correction for a charge's images. A level (q/q′) is the Fermi level at which those charges tie. Levels are counted from the same method's conduction edge in the perfect cell, with its atoms at rest, so a negative one is in the gap and a positive one in the band. That edge is at Γ, from a 2×2×2 mesh. Electrons that spread over more than a quarter of the atoms are the band's, and give no value. Atoms' shares and charges, lengths and harmonic wavenumbers are r²SCAN's. A free energy adds the ideal gas and three modes for each atom that comes or goes, and no other change in the film's vibrations or edges. To see whether the glass itself had relaxed, each full shell's form was undone, with any missing O put back in the best of up to 25 holes. A form one hop away wasn't, and may include such a gain. It's the end of one of the lowest few hops, and others may end lower. In, Ga and Zn count as bonded to O within 2.65, 2.35 and 2.5 Å, and to H within 2.45, 2.2 and 2.25. A bond to O is broken or made if it passes that by 0.15 Å on both sides. Coordinates are in Å from the O, the vacant site, the H or the middle of two H.", "film's_making": "The film is modelled by 8 cubic, periodic and stoichiometric cells of 174 atoms, with no surface and no hydrogen of their own. A learned potential cooled each from a melt, at 10 K/ps from 1,900 to 700 K, at no pressure. r²SCAN relaxed the cells to zero pressure, though a cube keeps a shear stress of about 1 GPa, and aged them: it put a vacancy (neutral, and +2) or a proton at each O, or a hydride beside each metal atom, relaxed, undid that and relaxed again, and kept any form that was over 0.04 eV lower with no O–O or metal–metal bond. A wider search can still find lower ones. A sputtered or ALD film isn't made so, and its structure may differ.", "known_errors": "At 34 sites r²SCAN's search was repeated with twice the effort and another seed. Of their 60 forms, 49 kept their energy within 0.05 eV. Seven came out lower, by up to 0.4 eV (about 30% of r²SCAN's gap), and four higher, by up to 0.75. Forms in five compositions were relaxed again in cells eight times as large, in r²SCAN at the lower cutoff and with no new search. Some bare vacancies then gave their electrons to the band, and fell by 0.4 to 1.5 eV (30% of r²SCAN's gap or more), so the small cell can hold forms that a film wouldn't. They were all three neutral ones whose filled level lay within 0.3 eV of the conduction edge, three of 13 from there to 0.7, and seven of nine at +1 within 0.6, but none of 13 deeper forms. With electrons kept at the defect, 39 levels moved by 0.05 eV (root mean square; 4% of that gap), and 81 formation energies by 0.06, but 20 others, in which more than five atoms move over 0.5 Å, by 0.18 (15%). At the same structures, 16 r²SCAN levels differed in VASP by 0.04 eV, and 40 formation energies by 0.07 (root mean squares; 3 and 5% of the gap). From each method's conduction edge, 29 levels lay on average 0.57 eV higher in r²SCAN than in the RPA with G₀W₀'s edge, and 0.40 higher in HSE06 (19 and 14% of G₀W₀'s gap). DD-PBE0's and HISS's differed from the RPA's by 2 and 5% of it (root mean squares), though their gaps are 17% wider. Those tests were made before starts that rearrange the film were added at −1. With about twice the starts, that form's energy then stayed within 0.05 eV at 11 of 16 sites, fell at two, by up to 0.7 eV (about half of r²SCAN's gap), and rose at three, by up to 0.5. In cells eight times as large, 20 forms with two electrons trapped beside one H were relaxed again too. Five of the nine whose filled level lay over r²SCAN's conduction edge or within 0.3 eV of it gave them to the band, but none of 11 deeper ones. With their electrons kept, their levels moved by 0.05 eV (root mean square; 3% of r²SCAN's gap). ", "lab_check": "We found no measured thermodynamic level or formation energy of this defect in an amorphous film, so those and their trends with composition are unchecked. In crystalline ZnO, r²SCAN makes H on an O site a shallow donor, as is observed. Five of hydrogen's harmonic wavenumbers in crystalline ZnO and In₂O₃ were 5.3% from measured ones in r²SCAN (root mean square, with the stretches' anharmonicity taken out), which just misses our bar of 5%. This defect's two were 8% low and 5% high. HSE06's gap of amorphous InGaZnO₄ is 21% under measured ones, and DD-PBE0's and HISS's are 8 to 9% over.", "cell": {"atoms": "In36 Ga24 Zn12 O102", "side_Å": 12.99, "film's_density_g/cm³": 6.15}, "site": "cell 3, site 141 (In2GaZn), an O that was chosen at random, apart from its cell's others", "that_O_in_the_perfect_film": {"its_metals_(and_how_many_O_each_has)": "Ga at 1.89 Å (4 O), Zn at 1.94 Å (4 O), In at 2.18 Å (6 O), In at 2.49 Å (6 O)", "Bader_charge_e": -1.31, "electron's_potential_energy_over_the_mean_at_O_eV": -0.19, "atoms_within_3.5_Å_xyz": "O 0.00 0.00 0.00; Ga 1.32 0.12 -1.34; Zn -1.92 0.03 -0.28; In 0.60 -1.82 1.04; In 0.15 1.34 2.10; O 2.53 -0.80 -0.23; O -0.26 -0.73 2.68; O 1.69 1.92 -1.21; O -1.96 -1.09 -1.93; O -2.14 2.05 -0.48; O 2.20 1.36 1.56; In -0.39 2.80 -1.35; O -0.34 1.25 -2.94; O -1.34 -2.88 0.71; O -3.02 -0.60 1.23; O 0.96 -3.10 -0.83; O 0.44 3.22 0.90; O 1.54 -0.76 -2.93"}, "cell's_gap_eV": {"r²SCAN": 1.45, "HSE06": 2.5, "DD-PBE0": 3.36, "HISS": 3.44, "HSE06, relaxed": 2.59}, "calculated_static_permittivity_in_the_correction": 14.0, "charges": [{"charge": "+1", "starting_structures": "28", "hydrogen_is": "H on metal", "hydrogen": [{"nearest_O_Å": 2.542, "its_metals": "Ga at 1.66 Å (3 O), Zn at 1.96 Å (4 O), In at 2.43 Å (5 O)", "Bader_charge_e": -0.49}], "from_the_chosen_site_Å": 0.55, "film's_change": {"furthest_move": "O by 0.39 Å", "bonds_made": "1 Zn–O"}, "atoms_within_3.5_Å_xyz": "H 0.00 0.00 0.00; Ga 1.34 0.28 -0.94; Zn -1.95 0.14 0.10; In 0.79 -1.72 1.53; O -1.78 -1.00 -1.51; O 2.48 -0.63 0.32; O 1.75 2.06 -0.69; O -0.19 1.37 -2.44; O -0.11 -0.36 2.85; O -1.95 2.16 0.06; O 1.75 -0.62 -2.47; O -1.19 -2.64 1.16; In -0.27 2.99 -0.86; O 1.10 -2.95 -0.33; In 0.30 1.71 2.76; Ga -1.63 0.30 -2.86; O -2.88 -0.42 1.74; O 2.32 1.53 2.06", "H's_wavenumbers_cm⁻¹": [1511, 874, 666], "formation_energy_eV": {"r²SCAN": 3.34, "HSE06": 3.33, "DD-PBE0": 3.72, "HISS": 4.0, "HSE06, relaxed": 3.38}, "of_which_the_images'_correction_in_r²SCAN_eV": 0.1, "to_add_for_a_free_energy_eV": {"for its O, against 0.2 bar of O₂": {"100 °C": -0.39}, "for its H, against 0.05 bar of H₂": {"100 °C": 0.3, "250 °C": 0.43}, "note": "Those two gases can't be in equilibrium together. In H₂, water sets a far lower potential for O, which wasn't calculated."}}, {"charge": "0", "starting_structures": "5, of which 5 gave electrons to the conduction band", "no_form": "r²SCAN found none here, and the hybrids weren't tried."}, {"charge": "−1", "starting_structures": "81, of which 60 gave electrons to the conduction band, 4 trapped their charge elsewhere in the film and 4 went to another place or bonding", "hydrogen_is": "H on metal", "hydrogen": [{"nearest_O_Å": 2.434, "its_metals": "Ga at 1.66 Å (4 O), Zn at 1.83 Å (3 O), In at 2.30 Å (5 O)", "Bader_charge_e": -0.49}], "trapped_electrons": {"of_the_highest_filled_level": "In with 5 O has 19% (and gains 0.58 e), In with 5 O has 15% (and gains 0.49 e)", "closest_of_those_metals": "In–In at 3.02 Å, against 3.73 in the perfect film"}, "from_the_chosen_site_Å": 0.64, "film's_change": {"furthest_move": "O by 1.39 Å", "move_over_0.5_Å": "3 O and 1 Ga", "bonds_broken": "3 In–O and 1 Ga–O", "bonds_made": "2 In–O, 1 Ga–O and 1 Zn–O"}, "atoms_within_3.5_Å_xyz": "H 0.00 0.00 0.00; Ga 1.26 0.49 -0.96; Zn -1.75 0.39 0.37; In 0.74 -1.56 1.52; O -1.93 -0.68 -1.32; O 2.39 -0.48 0.34; O -1.28 2.16 1.20; O 1.54 2.27 -0.57; O -0.20 -0.19 2.84; O -0.19 1.39 -2.50; O -1.24 -2.47 1.15; O 1.79 -0.47 -2.40; O 1.04 -2.85 -0.29; In 0.30 1.84 2.66; In -0.74 3.07 -0.94; Ga -1.70 0.40 -2.83; O -2.96 -0.31 1.77", "H's_wavenumbers_cm⁻¹": [1626, 948, 684], "trapped_electrons'_Kohn–Sham_level_eV": {"r²SCAN": -0.11, "HSE06": -0.63, "DD-PBE0": -1.39, "HISS": -1.12, "HSE06, relaxed": -0.8}, "formation_energy_eV": {"r²SCAN": 5.13, "HSE06": 4.85, "DD-PBE0": 4.54, "HISS": 5.07, "HSE06, relaxed": 4.79}, "of_which_the_images'_correction_in_r²SCAN_eV": 0.06, "to_add_for_a_free_energy_eV": {"for its O, against 0.2 bar of O₂": {"100 °C": -0.39}, "for its H, against 0.05 bar of H₂": {"100 °C": 0.32}, "note": "Those two gases can't be in equilibrium together. In H₂, water sets a far lower potential for O, which wasn't calculated."}}], "level_(+1/−1)_from_the_conduction_edge_eV": {"r²SCAN": 0.9, "HSE06": 0.76, "DD-PBE0": 0.41, "HISS": 0.54, "HSE06, relaxed": 0.71}, "stable_charge_at_the_conduction_edge,_before_any_hop": {"r²SCAN": "+1", "HSE06": "+1", "DD-PBE0": "+1", "HISS": "+1", "HSE06, relaxed": "+1"}, "those_methods_agree_on_it": true, "formation_energy_of_this_site's_vacancy_with_no_H,_before_any_settling_elsewhere,_by_charge_eV": {"+2": {"r²SCAN": 3.78, "HSE06": 3.91, "DD-PBE0": 4.69, "HISS": 5.06, "HSE06, relaxed": 4.01}, "0": {"r²SCAN": 4.1, "HSE06": 3.87, "DD-PBE0": 3.92, "HISS": 4.36, "HSE06, relaxed": 3.87}}, "energy_of_filling_it_from_H₂,_for_each_H,_with_electrons_at_the_conduction_edge_eV": {"from charge 0 to +1": {"r²SCAN": -0.76, "HSE06": -0.54, "DD-PBE0": -0.2, "HISS": -0.36, "HSE06, relaxed": -0.49}, "from charge +2 to +1": {"r²SCAN": -0.44, "HSE06": -0.59, "DD-PBE0": -0.97, "HISS": -1.06, "HSE06, relaxed": -0.63}}, "notes": ["At charge −1, in r²SCAN, the highest filled level lies over the conduction edge or within 0.3 eV of it, so in a larger cell the band may take its electrons.", "At charge −1, the film doesn't go back once the defect is undone, but in r²SCAN stays 0.14 eV over where it began."], "note_on_the_runs": "A run of rough relaxations has up to four, with the time of all and the steps of the longest.", "run_times": ["rough r²SCAN relaxations of a search, in our DFT code, 15 runs (174 atoms): 55 to 426 s each on 8 vCPUs (AMD EPYC, Intel Xeon).", "relaxations with a learned potential, and not DFT, 2 runs (174 atoms): 7 to 8 s each on one shared H100.", "rough r²SCAN relaxations of a search, in our DFT code, 29 runs (174 atoms): 167 to 2,872 s each on 4 vCPUs (AMD EPYC, Intel Xeon).", "r²SCAN relaxation and single point, in our DFT code, 4 runs (174 atoms): 165 to 274 s each on 8 vCPUs (AMD EPYC).", "single points in HSE06, DD-PBE0, HISS, with the search for lower states, in our DFT code, 2 runs (174 atoms): 38 to 47 s each on one H200.", "HSE06 relaxation and single point, in our DFT code, 2 runs (174 atoms): 20 to 23 s each on one H200.", "r²SCAN force constants by finite differences, in our DFT code, 3 runs (174 atoms): 163 to 382 s each on 8 vCPUs (AMD EPYC).", "single points in HSE06, DD-PBE0, HISS, with the search for lower states, in our DFT code (174 atoms): 57 s on one H100.", "HSE06 relaxation and single point, in our DFT code (174 atoms): 25 s on one H100.", "the molecule O₂ in each method, in our DFT code (2 atoms): 291 s on 8 vCPUs (AMD EPYC).", "the molecule H₂ in each method, in our DFT code (2 atoms): 179 s on 8 vCPUs (AMD EPYC).", "single points in r²SCAN, HSE06, DD-PBE0, HISS, with the search for lower states, in our DFT code (174 atoms): 126 s on one H200.", "single points in HSE06, with the search for lower states, in our DFT code (174 atoms): 36 s on one H200."]}